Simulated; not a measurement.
{"material": "Si₀.₉₆₈₇₅Sn₀.₀₃₁₂₅/Si₀.₂₅Ge₀.₇₅ on Si₀.₂₅Ge₀.₇₅(110)", "family": "junctions of silicon, germanium and tin", "design": {"substrate": "Si0.25Ge0.75", "face": "110", "first": "Si0.96875Sn0.03125", "second": "Si0.25Ge0.75"}, "junction": "Si₀.₉₆₈₇₅Sn₀.₀₃₁₂₅/Si₀.₂₅Ge₀.₇₅ on Si₀.₂₅Ge₀.₇₅(110)", "substrate": "Si0.25Ge0.75", "face": "110", "method": "VASP. Each layer is strained to the substrate's lattice and relaxed in r²SCAN+rVV10. Its band edges are HSE06's, plus the shift that spin–orbit coupling gives the valence edge in r²SCAN. A superlattice of the two, relaxed in r²SCAN, lines them up. An alloy's conduction edge is the centre of its lowest unfolded valley. Its valence edge comes from the centre of its cell's three top levels, split again by the standard three-band formula, with its parents' calculated splitting under this strain and the cell's own strength of spin–orbit coupling.", "check_against_measurements": {"summary": "Against 19 measured junctions on (001), the barrier for holes missed by 0.10 eV on average, which passed narrowly. Most were measured by only one laboratory each, 17 have pure silicon as one side, and only three differ in tin, by up to 10%. The four barriers for electrons all join silicon to alloys with at most 35% germanium, so those in germanium-rich or tin alloys are unchecked, as are junctions of germanium with its tin alloys, the (110) face and the gaps.", "properties": {"barrier for holes": {"bar": "met", "least_change_taken_as_resolved": "0.2 eV"}, "barrier for electrons": {"bar": "missed, with only four measured junctions against the six needed, though those were 0.05 eV off on average", "least_change_taken_as_resolved": "0.2 eV"}}}, "limits": "The atoms are at rest and the interfaces abrupt. Each layer is taken as coherent and uniform, whether or not it could be grown so. This method's gaps are mostly too small, by up to about 0.3 eV in cubic III–V compounds, 0.5 in cubic II–VI ones and 0.9 in ZnO, so it can close a narrow gap that is really open. Against the centre of the top levels in cells of 256 atoms, in r²SCAN without spin–orbit coupling, an alloy's valence edge was mostly within 0.04 eV, but up to 0.12 too low in alloys of very unlike anions, whose highest, partly localised level lay up to 0.18 above it. The small cell also mixes the valleys, so the conduction edge can lie 0.3 eV above the cell's lowest level, and is then uncertain by about 0.1.", "definition": "A barrier is the step in energy that a carrier meets in passing from the first layer into the second, as the mean of the superlattice's two interfaces. For electrons it is the second layer's conduction edge less the first's, and for holes the first layer's valence edge less the second's.", "barriers_eV": {"HSE06": {"electrons": 0.429, "holes": -0.301}, "HSE06 with spin–orbit coupling": {"electrons": 0.429, "holes": -0.374}}, "alignment_as_calculated": "of type II, with electrons in the first layer and holes in the second, whose edges lie 0.51 eV apart", "first_layer": {"material": "Si0.96875Sn0.03125", "cell": "one special quasirandom structure of 32 atoms", "unstrained_a_by_Vegards_law_A": 5.466, "mean_strain_in_plane_percent": 2.38, "strain_along_growth_axis_percent": -1.07, "mean_tensile_stress_in_plane_GPa": 4.9, "mean_bond_lengths_A": {"Si–Si": 2.387, "Si–Sn": 2.546}, "band_gap_eV": {"HSE06": 0.893, "HSE06 with spin–orbit coupling": 0.888}, "HSE06_valleys_above_conduction_edge_eV": {"Δ": [0.0, 0.0, 0.05], "X": [0.12, 0.12, 0.02], "L": [0.66, 0.66, 1.0, 1.0], "Γ": [1.83]}, "splitting_of_top_two_valence_bands_from_its_parents_under_this_strain_eV": 0.275, "small_cells_own_highest_level_above_the_valence_edge_eV": 0.017, "structure_before_relaxing": {"cell_A": [[7.914, 0.0, 0.0], [0.0, 11.192, 0.0], [0.0, 0.0, 7.622]], "symbols": ["Si", "Si", "Si", "Si", "Si", "Si", "Si", "Si", "Si", "Si", "Si", "Si", "Si", "Si", "Si", "Si", "Si", "Si", "Si", "Si", "Si", "Si", "Si", "Si", "Si", "Si", "Si", "Si", "Si", "Sn", "Si", "Si"], "positions_A": [[0.0, 0.0, 0.953], [0.0, 1.399, 2.858], [1.978, 2.798, 2.858], [1.978, 4.197, 0.953], [0.0, 0.0, 4.764], [0.0, 1.399, 6.669], [1.978, 2.798, 6.669], [1.978, 4.197, 4.764], [0.0, 5.596, 0.953], [0.0, 6.995, 2.858], [1.978, 8.394, 2.858], [1.978, 9.793, 0.953], [0.0, 5.596, 4.764], [0.0, 6.995, 6.669], [1.978, 8.394, 6.669], [1.978, 9.793, 4.764], [3.957, 0.0, 0.953], [3.957, 1.399, 2.858], [5.935, 2.798, 2.858], [5.935, 4.197, 0.953], [3.957, 0.0, 4.764], [3.957, 1.399, 6.669], [5.935, 2.798, 6.669], [5.935, 4.197, 4.764], [3.957, 5.596, 0.953], [3.957, 6.995, 2.858], [5.935, 8.394, 2.858], [5.935, 9.793, 0.953], [3.957, 5.596, 4.764], [3.957, 6.995, 6.669], [5.935, 8.394, 6.669], [5.935, 9.793, 4.764]]}, "structure_after_relaxing": {"cell_A": [[7.914, 0.0, 0.0], [0.0, 11.192, 0.0], [0.0, 0.0, 7.647]], "symbols": ["Si", "Si", "Si", "Si", "Si", "Si", "Si", "Si", "Si", "Si", "Si", "Si", "Si", "Si", "Si", "Si", "Si", "Si", "Si", "Si", "Si", "Si", "Si", "Si", "Si", "Si", "Si", "Si", "Si", "Sn", "Si", "Si"], "positions_A": [[-0.0, 0.017, 0.978], [-0.0, 1.415, 2.868], [1.96, 2.761, 2.868], [1.962, 4.179, 0.974], [-0.0, 0.017, 4.757], [0.0, 1.409, 6.691], [1.978, 2.785, 6.691], [1.962, 4.179, 4.761], [0.0, 5.589, 0.958], [0.0, 7.005, 2.868], [1.977, 8.378, 2.868], [1.958, 9.831, 0.977], [0.0, 5.589, 4.777], [-0.0, 7.014, 6.691], [1.861, 8.484, 6.691], [1.958, 9.831, 4.759], [3.957, -0.009, 0.956], [3.957, 1.406, 2.868], [5.954, 2.761, 2.868], [5.952, 4.179, 0.974], [3.957, -0.009, 4.78], [3.957, 1.409, 6.691], [5.936, 2.785, 6.691], [5.952, 4.179, 4.761], [3.957, 5.485, 1.063], [3.957, 6.989, 2.868], [5.937, 8.378, 2.868], [5.956, 9.831, 0.977], [3.957, 5.485, 4.673], [3.957, 7.019, 6.691], [6.052, 8.484, 6.691], [5.956, 9.831, 4.759]]}}, "second_layer": {"material": "Si0.25Ge0.75", "cell": "one special quasirandom structure of 32 atoms", "unstrained_a_by_Vegards_law_A": 5.596, "mean_strain_in_plane_percent": 0.0, "strain_along_growth_axis_percent": -0.17, "mean_tensile_stress_in_plane_GPa": 0.2, "mean_bond_lengths_A": {"Ge–Ge": 2.44, "Si–Ge": 2.403, "Si–Si": 2.367}, "band_gap_eV": {"HSE06": 1.021, "HSE06 with spin–orbit coupling": 0.943}, "HSE06_valleys_above_conduction_edge_eV": {"Δ": [0.02, 0.02, 0.0], "X": [0.15, 0.13, 0.08], "L": [0.09, 0.09, 0.1, 0.12], "Γ": [0.67]}, "splitting_of_top_two_valence_bands_from_its_parents_under_this_strain_eV": 0.0, "small_cells_own_highest_level_above_the_valence_edge_eV": 0.01, "structure_before_relaxing": {"cell_A": [[7.914, 0.0, 0.0], [0.0, 11.192, 0.0], [0.0, 0.0, 7.914]], "symbols": ["Ge", "Ge", "Ge", "Ge", "Ge", "Ge", "Ge", "Si", "Si", "Ge", "Ge", "Ge", "Ge", "Ge", "Ge", "Ge", "Ge", "Ge", "Ge", "Ge", "Ge", "Ge", "Si", "Ge", "Si", "Si", "Ge", "Ge", "Si", "Ge", "Si", "Si"], "positions_A": [[0.0, 0.0, 0.989], [0.0, 1.399, 2.968], [1.978, 2.798, 2.968], [1.978, 4.197, 0.989], [0.0, 0.0, 4.946], [0.0, 1.399, 6.925], [1.978, 2.798, 6.925], [1.978, 4.197, 4.946], [0.0, 5.596, 0.989], [0.0, 6.995, 2.968], [1.978, 8.394, 2.968], [1.978, 9.793, 0.989], [0.0, 5.596, 4.946], [0.0, 6.995, 6.925], [1.978, 8.394, 6.925], [1.978, 9.793, 4.946], [3.957, 0.0, 0.989], [3.957, 1.399, 2.968], [5.935, 2.798, 2.968], [5.935, 4.197, 0.989], [3.957, 0.0, 4.946], [3.957, 1.399, 6.925], [5.935, 2.798, 6.925], [5.935, 4.197, 4.946], [3.957, 5.596, 0.989], [3.957, 6.995, 2.968], [5.935, 8.394, 2.968], [5.935, 9.793, 0.989], [3.957, 5.596, 4.946], [3.957, 6.995, 6.925], [5.935, 8.394, 6.925], [5.935, 9.793, 4.946]]}, "structure_after_relaxing": {"cell_A": [[7.914, 0.0, 0.0], [0.0, 11.192, 0.0], [0.0, 0.0, 7.901]], "symbols": ["Ge", "Ge", "Ge", "Ge", "Ge", "Ge", "Ge", "Si", "Si", "Ge", "Ge", "Ge", "Ge", "Ge", "Ge", "Ge", "Ge", "Ge", "Ge", "Ge", "Ge", "Ge", "Si", "Ge", "Si", "Si", "Ge", "Ge", "Si", "Ge", "Si", "Si"], "positions_A": [[-0.005, 0.0, 0.983], [-0.003, 1.405, 2.972], [1.984, 2.832, 2.989], [1.982, 4.256, 0.987], [-0.035, -0.029, 4.943], [-0.026, 1.435, 6.905], [1.988, 2.839, 6.887], [2.009, 4.23, 4.938], [-0.012, 5.602, 0.979], [-0.006, 6.967, 2.944], [2.008, 8.352, 2.959], [1.986, 9.788, 0.987], [0.019, 5.573, 4.945], [-0.028, 6.996, 6.931], [1.983, 8.375, 6.916], [1.982, 9.781, 4.938], [3.962, 0.006, 0.98], [3.962, 1.399, 2.967], [5.933, 2.815, 2.959], [5.931, 4.227, 0.965], [3.992, -0.023, 4.947], [3.985, 1.429, 6.91], [5.928, 2.823, 6.916], [5.905, 4.203, 4.96], [3.969, 5.622, 1.004], [3.962, 6.947, 2.969], [5.904, 8.369, 2.99], [5.927, 9.759, 0.965], [3.94, 5.595, 4.92], [3.983, 6.973, 6.905], [5.93, 8.39, 6.888], [5.931, 9.753, 4.96]]}}, "superlattice_before_relaxing": {"cell_A": [[7.914, 0.0, 0.0], [0.0, 11.192, 0.0], [0.0, 0.0, 31.095]], "symbols": ["Si", "Si", "Si", "Si", "Si", "Si", "Si", "Si", "Si", "Si", "Si", "Si", "Si", "Si", "Si", "Si", "Si", "Si", "Si", "Si", "Si", "Si", "Si", "Si", "Si", "Si", "Si", "Si", "Si", "Sn", "Si", "Si", "Si", "Si", "Si", "Si", "Si", "Si", "Si", "Si", "Si", "Si", "Si", "Si", "Si", "Si", "Si", "Si", "Si", "Si", "Si", "Si", "Si", "Si", "Si", "Si", "Si", "Si", "Si", "Si", "Si", "Sn", "Si", "Si", "Ge", "Ge", "Ge", "Ge", "Ge", "Ge", "Ge", "Si", "Si", "Ge", "Ge", "Ge", "Ge", "Ge", "Ge", "Ge", "Ge", "Ge", "Ge", "Ge", "Ge", "Ge", "Si", "Ge", "Si", "Si", "Ge", "Ge", "Si", "Ge", "Si", "Si", "Ge", "Ge", "Ge", "Ge", "Ge", "Ge", "Ge", "Si", "Si", "Ge", "Ge", "Ge", "Ge", "Ge", "Ge", "Ge", "Ge", "Ge", "Ge", "Ge", "Ge", "Ge", "Si", "Ge", "Si", "Si", "Ge", "Ge", "Si", "Ge", "Si", "Si"], "positions_A": [[0.0, 0.017, 0.978], [0.0, 1.415, 2.868], [1.96, 2.761, 2.868], [1.962, 4.179, 0.974], [0.0, 0.017, 4.757], [0.0, 1.409, 6.691], [1.978, 2.785, 6.691], [1.962, 4.179, 4.761], [0.0, 5.589, 0.958], [0.0, 7.005, 2.868], [1.977, 8.378, 2.868], [1.958, 9.831, 0.977], [0.0, 5.589, 4.777], [0.0, 7.014, 6.691], [1.861, 8.484, 6.691], [1.958, 9.831, 4.759], [3.957, 11.183, 0.956], [3.957, 1.406, 2.868], [5.954, 2.761, 2.868], [5.952, 4.179, 0.974], [3.957, 11.183, 4.78], [3.957, 1.409, 6.691], [5.936, 2.785, 6.691], [5.952, 4.179, 4.761], [3.957, 5.485, 1.063], [3.957, 6.989, 2.868], [5.937, 8.378, 2.868], [5.956, 9.831, 0.977], [3.957, 5.485, 4.673], [3.957, 7.019, 6.691], [6.052, 8.484, 6.691], [5.956, 9.831, 4.759], [0.0, 0.017, 8.625], [0.0, 1.415, 10.515], [1.96, 2.761, 10.515], [1.962, 4.179, 8.621], [0.0, 0.017, 12.404], [0.0, 1.409, 14.338], [1.978, 2.785, 14.338], [1.962, 4.179, 12.408], [0.0, 5.589, 8.605], [0.0, 7.005, 10.515], [1.977, 8.378, 10.515], [1.958, 9.831, 8.624], [0.0, 5.589, 12.424], [0.0, 7.014, 14.338], [1.861, 8.484, 14.338], [1.958, 9.831, 12.406], [3.957, 11.183, 8.603], [3.957, 1.406, 10.515], [5.954, 2.761, 10.515], [5.952, 4.179, 8.621], [3.957, 11.183, 12.427], [3.957, 1.409, 14.338], [5.936, 2.785, 14.338], [5.952, 4.179, 12.408], [3.957, 5.485, 8.71], [3.957, 6.989, 10.515], [5.937, 8.378, 10.515], [5.956, 9.831, 8.624], [3.957, 5.485, 12.32], [3.957, 7.019, 14.338], [6.052, 8.484, 14.338], [5.956, 9.831, 12.406], [7.909, 0.0, 16.277], [7.911, 1.405, 18.266], [1.984, 2.832, 18.283], [1.982, 4.256, 16.281], [7.879, 11.163, 20.237], [7.888, 1.435, 22.199], [1.988, 2.839, 22.181], [2.009, 4.23, 20.233], [7.902, 5.602, 16.273], [7.908, 6.967, 18.238], [2.008, 8.352, 18.253], [1.986, 9.788, 16.281], [0.019, 5.573, 20.239], [7.886, 6.996, 22.225], [1.983, 8.375, 22.21], [1.982, 9.781, 20.232], [3.962, 0.006, 16.274], [3.962, 1.399, 18.261], [5.933, 2.815, 18.253], [5.931, 4.227, 16.259], [3.992, 11.169, 20.242], [3.985, 1.429, 22.204], [5.928, 2.823, 22.21], [5.905, 4.203, 20.254], [3.969, 5.622, 16.298], [3.962, 6.947, 18.263], [5.904, 8.369, 18.284], [5.927, 9.759, 16.259], [3.94, 5.595, 20.214], [3.983, 6.973, 22.199], [5.93, 8.39, 22.182], [5.931, 9.753, 20.254], [7.909, 0.0, 24.178], [7.911, 1.405, 26.166], [1.984, 2.832, 26.184], [1.982, 4.256, 24.182], [7.879, 11.163, 28.138], [7.888, 1.435, 30.1], [1.988, 2.839, 30.082], [2.009, 4.23, 28.133], [7.902, 5.602, 24.174], [7.908, 6.967, 26.138], [2.008, 8.352, 26.154], [1.986, 9.788, 24.182], [0.019, 5.573, 28.14], [7.886, 6.996, 30.125], [1.983, 8.375, 30.111], [1.982, 9.781, 28.133], [3.962, 0.006, 24.174], [3.962, 1.399, 26.162], [5.933, 2.815, 26.153], [5.931, 4.227, 24.159], [3.992, 11.169, 28.142], [3.985, 1.429, 30.104], [5.928, 2.823, 30.111], [5.905, 4.203, 28.154], [3.969, 5.622, 24.199], [3.962, 6.947, 26.163], [5.904, 8.369, 26.185], [5.927, 9.759, 24.16], [3.94, 5.595, 28.114], [3.983, 6.973, 30.1], [5.93, 8.39, 30.082], [5.931, 9.753, 28.155]]}, "superlattice_after_relaxing": {"cell_A": [[7.914, 0.0, 0.0], [0.0, 11.192, 0.0], [0.0, 0.0, 31.095]], "symbols": ["Si", "Si", "Si", "Si", "Si", "Si", "Si", "Si", "Si", "Si", "Si", "Si", "Si", "Si", "Si", "Si", "Si", "Si", "Si", "Si", "Si", "Si", "Si", "Si", "Si", "Si", "Si", "Si", "Si", "Sn", "Si", "Si", "Si", "Si", "Si", "Si", "Si", "Si", "Si", "Si", "Si", "Si", "Si", "Si", "Si", "Si", "Si", "Si", "Si", "Si", "Si", "Si", "Si", "Si", "Si", "Si", "Si", "Si", "Si", "Si", "Si", "Sn", "Si", "Si", "Ge", "Ge", "Ge", "Ge", "Ge", "Ge", "Ge", "Si", "Si", "Ge", "Ge", "Ge", "Ge", "Ge", "Ge", "Ge", "Ge", "Ge", "Ge", "Ge", "Ge", "Ge", "Si", "Ge", "Si", "Si", "Ge", "Ge", "Si", "Ge", "Si", "Si", "Ge", "Ge", "Ge", "Ge", "Ge", "Ge", "Ge", "Si", "Si", "Ge", "Ge", "Ge", "Ge", "Ge", "Ge", "Ge", "Ge", "Ge", "Ge", "Ge", "Ge", "Ge", "Si", "Ge", "Si", "Si", "Ge", "Ge", "Si", "Ge", "Si", "Si"], "positions_A": [[-0.007, -0.042, 0.979], [-0.002, 1.412, 2.834], [1.968, 2.769, 2.843], [1.981, 4.238, 0.982], [0.001, 0.034, 4.744], [-0.001, 1.417, 6.679], [1.979, 2.789, 6.68], [1.958, 4.174, 4.745], [-0.01, 5.571, 0.999], [-0.003, 7.008, 2.88], [1.977, 8.376, 2.884], [1.983, 9.819, 1.006], [0.0, 5.586, 4.776], [-0.001, 7.015, 6.684], [1.859, 8.484, 6.681], [1.954, 9.84, 4.759], [3.964, 11.16, 1.009], [3.959, 1.411, 2.882], [5.945, 2.764, 2.854], [5.933, 4.207, 0.978], [3.955, 11.186, 4.784], [3.956, 1.413, 6.686], [5.934, 2.79, 6.679], [5.954, 4.177, 4.748], [3.967, 5.577, 0.944], [3.959, 7.003, 2.824], [5.937, 8.376, 2.871], [5.93, 9.788, 0.961], [3.956, 5.475, 4.622], [3.956, 7.016, 6.652], [6.053, 8.485, 6.673], [5.959, 9.844, 4.748], [-0.001, 0.018, 8.606], [-0.001, 1.416, 10.494], [1.961, 2.761, 10.494], [1.962, 4.185, 8.606], [-0.0, 0.02, 12.385], [0.0, 1.442, 14.292], [1.98, 2.793, 14.294], [1.962, 4.189, 12.378], [-0.001, 5.592, 8.596], [-0.001, 7.012, 10.498], [1.976, 8.383, 10.495], [1.958, 9.833, 8.607], [-0.001, 5.585, 12.395], [-0.001, 7.008, 14.303], [1.858, 8.457, 14.281], [1.957, 9.836, 12.379], [3.956, 11.183, 8.587], [3.956, 1.406, 10.492], [5.952, 2.761, 10.49], [5.95, 4.185, 8.605], [3.956, 11.182, 12.398], [3.957, 1.441, 14.272], [5.933, 2.792, 14.286], [5.951, 4.188, 12.372], [3.957, 5.494, 8.693], [3.956, 6.998, 10.508], [5.937, 8.384, 10.498], [5.954, 9.832, 8.606], [3.957, 5.489, 12.319], [3.956, 7.012, 14.36], [6.055, 8.46, 14.299], [5.956, 9.835, 12.389], [7.918, 0.067, 16.276], [7.914, 1.403, 18.302], [1.975, 2.824, 18.307], [1.961, 4.195, 16.272], [7.877, 11.142, 20.253], [7.887, 1.428, 22.21], [1.987, 2.836, 22.19], [2.013, 4.236, 20.246], [7.914, 5.62, 16.23], [7.911, 6.963, 18.22], [2.01, 8.354, 18.234], [1.959, 9.8, 16.249], [0.019, 5.576, 20.236], [7.886, 6.994, 22.232], [1.985, 8.373, 22.222], [1.987, 9.772, 20.231], [3.954, 0.025, 16.214], [3.961, 1.393, 18.24], [5.943, 2.809, 18.263], [5.953, 4.2, 16.254], [3.996, 11.165, 20.233], [3.986, 1.425, 22.205], [5.93, 2.82, 22.221], [5.901, 4.205, 20.264], [3.958, 5.531, 16.429], [3.959, 6.935, 18.314], [5.904, 8.37, 18.28], [5.956, 9.805, 16.275], [3.94, 5.605, 20.262], [3.985, 6.972, 22.237], [5.929, 8.387, 22.201], [5.928, 9.737, 20.265], [7.908, 0.001, 24.197], [7.911, 1.404, 26.188], [1.983, 2.833, 26.206], [1.982, 4.25, 24.197], [7.878, 11.162, 28.158], [7.887, 1.404, 30.146], [1.986, 2.832, 30.124], [2.01, 4.221, 28.163], [7.903, 5.599, 24.184], [7.908, 6.959, 26.154], [2.01, 8.347, 26.175], [1.986, 9.787, 24.199], [0.021, 5.575, 28.168], [7.887, 7.001, 30.158], [1.986, 8.4, 30.168], [1.983, 9.777, 28.161], [3.963, 0.007, 24.189], [3.963, 1.399, 26.185], [5.934, 2.818, 26.179], [5.932, 4.222, 24.175], [3.993, 11.171, 28.172], [3.986, 1.398, 30.171], [5.93, 2.817, 30.163], [5.904, 4.195, 28.192], [3.969, 5.616, 24.219], [3.962, 6.938, 26.173], [5.903, 8.363, 26.204], [5.928, 9.757, 24.178], [3.939, 5.595, 28.118], [3.984, 6.977, 30.087], [5.929, 8.413, 30.12], [5.931, 9.749, 28.174]]}, "run_times": ["r²SCAN+rVV10 relaxation of a strained layer in VASP, 2 runs (32 atoms): 718 to 1,791 s each on 16 vCPUs (AMD EPYC).", "r²SCAN and HSE06 levels of a strained layer in VASP, 2 runs (32 atoms): 511 to 3,064 s each on 16 vCPUs (AMD EPYC, Intel Xeon).", "r²SCAN levels of a strained layer, without and with spin–orbit coupling, in VASP, 2 runs (32 atoms): 185 to 705 s each on 16 vCPUs (AMD EPYC, Intel Xeon).", "r²SCAN relaxation of the superlattice in VASP (128 atoms): 1,350 s on 60 vCPUs (AMD EPYC)."]}